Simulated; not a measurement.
{"formula": "Ca3(BO3)2", "space_group": "R-3c", "property": "point defect", "of": {"defect": "F on O's site"}, "method": {"name": "HSE06 supercell at one k-point, with the atoms held where r²SCAN left them after a search in PBEsol, and corrected for its size", "program": "VASP 6.6.1, with our DFT code for the band gap and the permittivities, and pydefect 0.10.1 for the correction"}, "notes": ["Charges from +1 to −3 were calculated, in a supercell of 88 atoms whose images lie 10.7 Å apart. There, at one mean-value k-point, away from Γ, VASP relaxed 18 defect structures with PBEsol, and then, with r²SCAN, the best at each charge that the defect held. A relaxation stops, often at its first step in the second functional, once it is predicted to gain under 4 meV more in the first or 8 meV in the second, and that gain is counted. One that runs out of steps may have up to 50 meV left. The size correction (after Kumagai and Oba) uses a static permittivity of 9.1 to 12.4 by axis.", "A charge more negative than −1 would be unusual for this defect, and isn't counted. Its last electrons may be trapped on the host's atoms beside it.", "Only the nearest neighbours are listed, so longer bonds may be left out.", "The remaining notes are on the crystal's structure and ground state.", "The gap in r²SCAN is typically 20 to 30% too narrow, by our tests."], "caution": "Some of these results are doubtful; see the notes after them.", "values": {"host_band_gap_eV": 6.75, "stable_charges": [1, -1], "further_charges_may_be_stable": true, "transition_levels": [{"charges": "+1/-1", "above_valence_band_eV": 4.57, "below_conduction_band_eV": 2.18}]}, "structure": {"cell": {"a": 8.624, "c": 11.773}, "sites": [["Ca", "18e", 0.3586, 0, 0.25], ["B", "12c", 0, 0, 0.1174], ["O", "36f", 0.0129, 0.1663, 0.385]], "relaxed_in": "r²SCAN", "starting_structure": "a measured one from the Crystallography Open Database"}, "ground_state": {"method": "r²SCAN", "program": "our DFT code", "energy_above_hull_meV_per_atom": 0, "magnetic_order": "none"}, "notes_on_the_results": {"notes": ["VASP then ran HSE06 on five of the defect's structures and on the perfect cell, with the atoms held. Those are the states that were stable in r²SCAN or might become so, and the hybrid hasn't tested any other charge. The valence-band top is the perfect cell's highest level, moved by r²SCAN's step from its k-point to the true top, and the gap of 6.8 eV is HSE06's by our DFT code.", "The study in r²SCAN has these doubts. At a charge of −3, but for the move of the conduction-band bottom to HSE06's, electrons are bound hardly more deeply than in the perfect crystal, if at all, and may lie on the host. So that charge isn't counted. Whether a charge more negative than −1 is stable isn't known, since that turns on an energy that this method can't give. The hybrid ran only on its structures, so a level beside a charge of −3 isn't settled here either.", "As the Fermi level rises through the gap, the defect's charge seems to go from +1 to −1, then −3. (+1/−1) lies 4.57 eV above the valence-band top and 2.18 eV below the conduction-band bottom. It takes more than one electron at once (negative U), and there the charge 0 lies 0.60 eV higher. (−1/−3) isn't settled, and came out 6.24 eV above the valence-band top and 0.51 eV below the conduction-band bottom. It takes more than one electron at once (negative U), and there the charge −2 lies 0.50 eV higher.", "Counting from the valence-band top, the study from r²SCAN's energies, in the same gap, has (+1/−1) at 4.48 eV; (−1/−3) at 6.16 eV. Not all of that study's levels are settled.", "At a charge of +1, it has 1 B at 1.48 Å, where O had 1 B at 1.38 Å. At a charge of −1, it has 4 Ca at 2.28 to 2.44 Å, 1 B at 2.54 Å and 1 O at 2.56 Å, where O had 1 B at 1.38 Å and 3 Ca at 2.34 to 2.43 Å, and lies 0.6 Å off the site, and one B atom has moved 0.9 Å off its site. At a charge of −3, it has 4 Ca at 2.26 to 2.49 Å, 1 B at 2.44 Å and 1 O at 2.54 Å, where O had 1 B at 1.38 Å and 3 Ca at 2.34 to 2.43 Å, and lies 0.5 Å off the site, and one B atom has moved 0.9 Å away from the defect's site.", "HSE06 often makes so wide a gap too narrow, by a few tenths of an eV or, in the widest, by over 2 eV, so levels may lie further from one edge or both than is given, and one just inside the true gap may be missed.", "The remaining notes are on the crystal's structure and ground state.", "Learned potentials relaxed some other structures of this formula and put them higher, and DFT didn't calculate them, so one may still be lower."], "on_the_method": {"known_error": "Twenty donors' levels were 0.13 eV from measured ones on average, but the eight deeper than 0.1 eV were 0.3 off and the worst 1.2."}}, "run_times": {"this_property": ["Our DFT code, r²SCAN single point (22 atoms, 50 k-points): 4 s on 4 vCPUs (AMD EPYC 9R45).", "Our DFT code, HSE06 single point with band energies (22 atoms, 3×3×3 k-mesh, bands at 1 k-point): 49 s on 16 vCPUs (AMD EPYC).", "Our DFT code, r²SCAN single point with band energies (22 atoms, 108 k-points, bands at 4 k-points): 10 s on 4 vCPUs (AMD EPYC).", "Our DFT code, r²SCAN DFPT Γ-point phonons, permittivity and Born charges with their ground state (22 atoms, 50 k-points, further k-points of its own for the field's response): 35 s on 16 vCPUs (AMD EPYC).", "pydefect, finite-size charge corrections, 23 runs: 2 to 4 s each on 4 vCPUs, summing to 54 s.", "Its runs, timed or not, include those on the perfect crystal, and the semilocal search for the defect's structures."]}}